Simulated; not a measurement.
{"formula": "YFeAl5", "space_group": "P4/mmm", "property": "relaxed structure and formation energy", "method": {"name": "r²SCAN", "program": "dft", "known_error": "On magnetic metals in our tests, it missed measured formation enthalpies by 0.08 eV per atom and volumes by 2% on average. Its competing phases and elements may have used any of our builds. Put on one zero, their energies agreed within 0.13 meV per atom in nine of ten, but about one magnetic run in fifty ended in another state."}, "notes": ["A learned potential took the relaxation's first steps, and DFT finished it. No distortion of lower symmetry was looked for, except any that an order of spins or orbitals brings, so the crystal may be unstable against one.", "The hull is built from a list of measured and predicted phases of these elements, in the same method. Most of those were relaxed by a learned potential and then loosely by DFT, which in a few left the potential's cell as it was.", "In our tests the cohesive energies of 22 transition metals missed by 0.4 eV per atom on average, and a compound carries its elements' errors in proportion.", "The states at the Fermi level are averaged over about 0.1 eV.", "A label such as Al1 counts that element's sites, in the structure's order.", "The formation energy is relative to hcp Y (ferromagnetic in r²SCAN, unlike the real metal; the moments lower that metal by about 40 meV per Y atom), ferromagnetic bcc Fe and fcc Al.", "Our list of phases has no other structure of this formula, so none was compared.", "r²SCAN puts the magnetic metals Cr, Fe and Co too low in energy beside many of their compounds, so one that has been made can seem unstable, most of all where that element is among its competing phases. In our tests, the formation energies of CoSb, Co₂P, Zr₂Co, HfCo₂, FeGe, FeSi and Cr₃Si lay about 0.1 to 0.2 eV per atom above measured ones, but those of Pt's alloys with Cr or Fe (CrPt₃, FePt, FePt₃ and Fe₃Pt) lay about as far below.", "r²SCAN can give a metal moments that are too large, or that the real one lacks, and can choose the wrong order."], "values": {"formation_energy_eV_per_atom": -0.354, "energy_above_hull_meV_per_atom": 37, "cohesive_energy_eV_per_atom": 4.17, "band_gap_eV": 0.0, "states_at_fermi_level_per_eV_per_atom": 0.28, "unenhanced_sommerfeld_coefficient_mJ_per_K2_per_mol_of_atoms": 0.66, "density_g_per_cm3": 3.79, "volume_Å3_per_atom": 17.5, "magnetic_order": "antiferromagnetic", "kind_of_order_is_decided_in_this_method": true, "net_moment_μB_per_formula_unit": 0.0, "dimensions_of_bonding": 3, "is_polar": false, "nearest_neighbours_Å": {"Fe–Al": 2.48, "Y–Al": 2.99}, "neighbours": {"Y": "12 Al (4 at 2.99 and 8 at 3.01 Å)", "Fe": "8 Al at 2.48 Å [cube]", "Al1": "4 Y at 2.99 Å and 8 Al at 3.01 Å [cuboctahedron]", "Al2": "2 Fe at 2.48 Å, 7 Al (1 at 2.59, 4 at 2.99 and 2 at 3.01 Å) and 2 Y at 3.01 Å"}, "shortest_distances_of_other_pairs_Å": {"Y–Fe": 3.43}, "lowest_mixture_of_other_formulas": [{"formula": "YFe3Al9", "space_group": "C2/m", "share_of_atoms": 0.619, "formation_energy_eV_per_atom": -0.344, "structure_is_from": "the Materials Project"}, {"formula": "YAl3", "space_group": "P6_3/mmc", "share_of_atoms": 0.381, "formation_energy_eV_per_atom": -0.468, "structure_is_from": "the Materials Project"}], "energy_above_that_mixture_meV_per_atom": 37}, "structure": {"cell": {"a": 4.223, "c": 6.867}, "sites": [["Y", "1a", 0, 0, 0], ["Fe", "1b", 0, 0, 0.5], ["Al", "1c", 0.5, 0.5, 0], ["Al", "4i", 0, 0.5, 0.3114]], "relaxed_in": "r²SCAN", "before_relaxation": {"source": "a calculated one from the Alexandria database", "space_group": "P4/mmm", "cell": {"a": 4.212, "c": 6.899}, "sites": [["Y", "1a", 0, 0, 0], ["Fe", "1b", 0, 0, 0.5], ["Al", "1c", 0.5, 0.5, 0], ["Al", "4i", 0, 0.5, 0.314]]}}, "notes_on_the_results": {"notes": ["The relaxed crystal is itself among the listed phases, one from Alexandria.", "It has no gap, as the valence and conduction bands overlap, by at least 0.58 eV."]}, "run_times": {"relaxation_and_ground_state": ["The learned potential PET-OMat, first guess at the structure, which DFT may not use (7 atoms): 9 s on 4 vCPUs (AMD EPYC).", "r²SCAN single point, 13 runs: from 4 s (7 atoms, 72 k-points, spin-polarised) to 26 s (7 atoms, 720 k-points, spin-polarised) on 4 vCPUs, summing to 2.9 min.", "r²SCAN single point, 2 runs (spin-polarised): 8 s (7 atoms, 720 k-points) and 10 s (14 atoms, 192 k-points, light settings) on 16 vCPUs (AMD EPYC).", "r²SCAN relaxation, 4 runs: from 15 s (7 atoms, 300 k-points, spin-polarised, 5 steps) to 44 s (7 atoms, 720 k-points, 4 steps) on 4 vCPUs, summing to 93 s.", "r²SCAN relaxation, 4 runs (7 atoms, spin-polarised): from 10 s (294 k-points, 6 steps) to 17 s (720 k-points, 5 steps) on 16 vCPUs, summing to 52 s.", "r²SCAN single point with band energies, 3 runs (14 atoms, 392 k-points, spin-polarised): from 12 s (bands at 20 k-points) to 34 s (bands at 279 k-points) on 16 vCPUs (AMD EPYC), summing to 68 s.", "r²SCAN single point with band energies (14 atoms, 392 k-points, bands at 28 k-points, spin-polarised): 78 s on 4 vCPUs (Intel Xeon).", "Together these used 60 vCPU-minutes."]}}